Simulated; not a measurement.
{"formula": "Nb25S48", "space_group": "Cm", "property": "relaxed structure and formation energy", "method": {"name": "r²SCAN", "program": "dft", "known_error": "On compounds other than oxides and halides in our tests, it missed measured formation enthalpies by 0.06 eV per atom and volumes by 1.6% on average. Its competing phases and elements may have used any of our builds. Put on one zero, their energies agreed within 0.13 meV per atom in nine of ten, but about one magnetic run in fifty ended in another state."}, "notes": ["A learned potential took the relaxation's first steps, and DFT finished it. No distortion of lower symmetry was looked for, except any that an order of spins or orbitals brings, so the crystal may be unstable against one.", "The hull is built from a list of measured and predicted phases of these elements, in the same method. Most of those were relaxed by a learned potential and then loosely by DFT, which in a few left the potential's cell as it was.", "In our tests the cohesive energies of 22 transition metals missed by 0.4 eV per atom on average, and a compound carries its elements' errors in proportion.", "A label such as Nb1 counts that element's sites, in the structure's order.", "The formation energy is relative to bcc Nb and orthorhombic S₈.", "Our list of phases has no other structure of this formula, so none was compared.", "The relaxed crystal is itself among the listed phases, one from the Materials Project.", "r²SCAN can give a metal moments that are too large, or that the real one lacks, and can choose the wrong order."], "caution": "Some of these results are doubtful; see the notes after them.", "structure": {"cell": {"a": 14.701, "b": 20.145, "c": 11.63, "beta": 121.86}, "sites": [["Nb", "2a", 0, 0, 0], ["Nb", "2a", 0.0023, 0, 0.5047], ["Nb", "2a", 0.2662, 0, 0.6812], ["Nb", "2a", 0.4819, 0, 0.99], ["Nb", "2a", 0.4909, 0, 0.4941], ["Nb", "4b", -0.0084, 0.4165, 0.2432], ["Nb", "4b", -0.0003, 0.0808, 0.2533], ["Nb", "4b", 0, 0.0844, 0.7485], ["Nb", "4b", -0.0008, 0.1655, 0.5062], ["Nb", "4b", -0.0053, 0.251, 0.7506], ["Nb", "4b", 0.4828, 0.0831, 0.7427], ["Nb", "4b", 0.4932, 0.1665, 0.4993], ["Nb", "4b", 0.4912, 0.1667, 0.9974], ["Nb", "4b", 0.4965, 0.2511, 0.2507], ["Nb", "4b", 0.4974, 0.3333, 1.0003], ["S", "2a", 0.1246, 0, 0.2493], ["S", "2a", 0.1291, 0, 0.7547], ["S", "2a", 0.3596, 0, 0.5647], ["S", "2a", 0.3641, 0, 0.0824], ["S", "2a", 0.6076, 0, 0.7434], ["S", "2a", 0.6126, 0, 0.2407], ["S", "2a", 0.8751, 0, 0.0833], ["S", "2a", 0.878, 0, 0.5872], ["S", "4b", 0.1086, 0.4187, 0.9907], ["S", "4b", 0.1189, 0.252, 0.9999], ["S", "4b", 0.1138, 0.3366, 0.7474], ["S", "4b", 0.1197, 0.2511, 0.5006], ["S", "4b", 0.1225, 0.0843, 0.9998], ["S", "4b", 0.1159, 0.4174, 0.4949], ["S", "4b", 0.1213, 0.1664, 0.2501], ["S", "4b", 0.1227, 0.17, 0.7538], ["S", "4b", 0.1177, 0.3336, 0.2462], ["S", "4b", 0.129, 0.0831, 0.5064], ["S", "4b", 0.3584, 0.0896, 0.8316], ["S", "4b", 0.3659, 0.1687, 0.5785], ["S", "4b", 0.3738, 0.3358, 0.0856], ["S", "4b", 0.3736, 0.3336, 0.5855], ["S", "4b", 0.3686, 0.0846, 0.329], ["S", "4b", 0.3691, 0.1696, 0.0844], ["S", "4b", 0.3702, 0.2524, 0.8337], ["S", "4b", 0.3749, 0.4172, 0.8335], ["S", "4b", 0.3728, 0.2522, 0.3355], ["S", "4b", 0.3784, 0.4174, 0.3383]], "relaxed_in": "r²SCAN", "before_relaxation": {"source": "a calculated one from the Materials Project", "space_group": "Cm", "cell": {"a": 14.828, "b": 20.341, "c": 11.675, "beta": 121.75}, "sites": [["Nb", "2a", 0, 0, 0], ["Nb", "2a", 0.0022, 0, 0.4962], ["Nb", "2a", 0.2709, 0, 0.6756], ["Nb", "2a", 0.4917, 0, 0.9897], ["Nb", "2a", 0.4993, 0, 0.4961], ["Nb", "4b", 0.0001, 0.4168, 0.241], ["Nb", "4b", 0.0011, 0.0818, 0.243], ["Nb", "4b", 0.0015, 0.0841, 0.7446], ["Nb", "4b", 0.0006, 0.1661, 0.4987], ["Nb", "4b", 0.0006, 0.251, 0.745], ["Nb", "4b", 0.4906, 0.0829, 0.7377], ["Nb", "4b", 0.4987, 0.1653, 0.4955], ["Nb", "4b", 0.4993, 0.1671, 0.9969], ["Nb", "4b", 0.499, 0.2518, 0.2425], ["Nb", "4b", 0.4995, 0.3353, 0.9996], ["S", "2a", 0.1255, 0, 0.2436], ["S", "2a", 0.1298, 0, 0.7479], ["S", "2a", 0.3664, 0, 0.5596], ["S", "2a", 0.3734, 0, 0.0798], ["S", "2a", 0.6171, 0, 0.7426], ["S", "2a", 0.6213, 0, 0.2384], ["S", "2a", 0.8744, 0, 0.0786], ["S", "2a", 0.879, 0, 0.5804], ["S", "4b", 0.1147, 0.4171, 0.9867], ["S", "4b", 0.121, 0.2498, 0.9951], ["S", "4b", 0.1211, 0.336, 0.7455], ["S", "4b", 0.1222, 0.2508, 0.4943], ["S", "4b", 0.1227, 0.0834, 0.9927], ["S", "4b", 0.1226, 0.4166, 0.4926], ["S", "4b", 0.1241, 0.1655, 0.246], ["S", "4b", 0.1238, 0.1685, 0.7472], ["S", "4b", 0.1257, 0.3325, 0.2458], ["S", "4b", 0.1289, 0.0822, 0.4991], ["S", "4b", 0.3683, 0.0891, 0.8292], ["S", "4b", 0.3735, 0.1683, 0.5764], ["S", "4b", 0.3748, 0.3347, 0.082], ["S", "4b", 0.3761, 0.3338, 0.5808], ["S", "4b", 0.3775, 0.0839, 0.3263], ["S", "4b", 0.3766, 0.1681, 0.0826], ["S", "4b", 0.3773, 0.2519, 0.8318], ["S", "4b", 0.3773, 0.4168, 0.8277], ["S", "4b", 0.3782, 0.25, 0.3318], ["S", "4b", 0.3815, 0.4167, 0.3335]]}}, "values": {"formation_energy_eV_per_atom": -1.237, "energy_above_hull_meV_per_atom": 0, "cohesive_energy_eV_per_atom": 5.38, "band_gap_eV": 0.0, "states_at_fermi_level_per_eV_per_atom": 0.29, "unenhanced_sommerfeld_coefficient_mJ_per_K2_per_mol_of_atoms": 0.69, "density_g_per_cm3": 4.38, "volume_Å3_per_atom": 20.04, "magnetic_order": "antiferromagnetic", "kind_of_order_is_decided_in_this_method": false, "net_moment_μB_per_formula_unit": 0.0, "dimensions_of_bonding": 3, "is_polar": true, "nearest_neighbours_Å": {"Nb–S": 2.38}, "neighbours": {"Nb1, Nb5, Nb6, Nb7, Nb8, Nb9, Nb10, Nb12, Nb13, Nb14 and Nb15": "6 S at 2.44 to 2.53 Å and 6 Nb at 3.25 to 3.40 Å [NbS₆ trigonal prism]", "Nb2, Nb4 and Nb11": "6 S at 2.47 to 2.53 Å and 7 Nb at 3.30 to 3.40 Å [NbS₆ trigonal prism]", "Nb3": "6 S (3 at 2.38, 1 at 2.57 and 2 at 2.58 Å) and 4 Nb (1 at 3.30, 1 at 3.31 and 2 at 3.32 Å) [NbS₆ octahedron, angles 81 to 99°]", "S1, S4, S5, S6, S7, S8, S9, S10, S11, S12, S13, S14, S15, S16, S17, S20, S21, S22, S23, S24, S25, S26 and S27": "3 Nb at 2.46 to 2.51 Å", "S2 and S18": "4 Nb at 2.49 to 2.58 Å", "S3 and S19": "4 Nb at 2.38 to 2.53 Å", "S28": "3 Nb (1 at 2.45 and 2 at 2.47 Å)"}, "lowest_mixture_of_other_formulas": [{"formula": "NbS2", "space_group": "R3m", "share_of_atoms": 0.781, "formation_energy_eV_per_atom": -1.213, "structure_is_from": "the Materials Project"}, {"formula": "Nb3S5", "space_group": "P1", "share_of_atoms": 0.219, "formation_energy_eV_per_atom": -1.31, "structure_is_from": "the Materials Project"}], "energy_above_that_mixture_meV_per_atom": -2}, "notes_on_the_results": {"notes": ["The states at the Fermi level are averaged over about 0.1 eV. Its bands overlap so little that this average may be what gives it most of them, so they and the Sommerfeld coefficient are only rough.", "Through its 6 S, each Nb shares a face with 0 to 1 Nb, edges with 3 to 7 Nb, and corners with 0 to 9 Nb (Nb–S–Nb 134 to 168°).", "The magnetic order is undecided, since the lowest states are too close to rank with confidence.", "Any gap is under 0.05 eV, as the valence and conduction bands touch or nearly do."]}, "run_times": {"relaxation_and_ground_state": ["The learned potential PET-MAD, first guess at the structure, which DFT may not use (73 atoms): 15 s on 4 vCPUs (Intel Xeon).", "r²SCAN single point, 51 runs: from 37 s (73 atoms, 8 k-points, spin-polarised) to 22 min (146 atoms, 18 k-points, spin-polarised, light settings) on 16 vCPUs, summing to 3.4 h.", "r²SCAN single point, 16 runs (spin-polarised): from 6 s (73 atoms, 36 k-points, light settings) to 19 s (73 atoms, 160 k-points) on one H100 GPU, summing to 2.4 min.", "r²SCAN single point, 2 runs (146 atoms, 96 k-points, spin-polarised): 11 min each on 32 vCPUs (AMD EPYC).", "r²SCAN relaxation, 2 runs (spin-polarised): 4.9 min (146 atoms, 18 k-points, 5 steps) and 9.4 min (73 atoms, 36 k-points, 8 steps) on 16 vCPUs.", "r²SCAN relaxation, 2 runs (spin-polarised): 23 s (73 atoms, 36 k-points, 7 steps) and 36 s (146 atoms, 20 k-points, 8 steps) on one H100 GPU.", "r²SCAN single point (73 atoms, 36 k-points, spin-polarised, light settings): 9.1 min on 16 vCPUs (AMD EPYC 9R45).", "r²SCAN single point (73 atoms, 36 k-points, spin-polarised, light settings): 27 s on one H100 GPU.", "r²SCAN single point (73 atoms, 36 k-points, spin-polarised, light settings): 39 min on 32 vCPUs (Intel Xeon).", "r²SCAN single point, with its SCF unconverged (73 atoms, 36 k-points, spin-polarised, light settings): 41 min on 16 vCPUs (Intel Xeon).", "r²SCAN single point with band energies, 3 runs (146 atoms, 96 k-points, spin-polarised): from 7.3 min (bands at 11 k-points) to 21 min (bands at 52 k-points) on 32 vCPUs (AMD EPYC), summing to 38 min.", "Together these used 124 vCPU-hours and 3.8 min of an H100."]}}